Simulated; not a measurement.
{"material": "amorphous Al₀.₅Si₀.₅O₀.₇N₀.₇ on Si", "family": "amorphous insulators on silicon, germanium and other cubic channels", "design": {"channel": "Si", "host": "Al", "guest": "Si", "share": 0.5, "nitrogen": 0.5}, "what": "one periodic stack of amorphous Al₀.₅Si₀.₅O₀.₇N₀.₇ and Si(001), with two interfaces", "formula": "Al30N48O49Si118", "method": "A stack is periodic, with two abrupt interfaces on Si(001), and has no native oxide, interlayer, hydrogen or fixed charge. The insulator has just enough extra anions to take the electrons of the faces' cut bonds. The insulator was melted and quenched between the faces by the learned potential PET-MAD, with every mass set to 25 u, under restraints that keep the channel whole, its back bonds free of anions, the anions apart and the film unpolarised. Then r²SCAN relaxed it for up to about eight steps at one k-point, with the channel's inner planes held, and lined up the two sides by the potentials at their atoms. The insulator's edges are medians over 6 cells of the glass alone, which PET-MAD quenched and r²SCAN relaxed. They are from PBE0 with 1/ε∞ of exact exchange, in one snapshot of PET-MAD's zero-point and 300 K vibrations. The channel's edges are HSE06's at r²SCAN's lattice, with the valence edge raised as spin–orbit coupling raises r²SCAN's. The code is our DFT code, but for the channel's lattice and spin–orbit shift and the glass's ε∞, which are VASP's.", "check_against_measurements": {"summary": "This method failed its check, against internal photoemission from one group on 12 channels and photoemission from seven groups on silicon. Between channels, a change in the insulator's conduction edge over the channel's valence edge was 0.68 eV off (root mean square), where 0.5 was allowed and predicting no change gives 0.70. A change of insulator was 0.69 eV off for electrons, against 0.64, and 0.87 for holes, against 0.92. Without silica, both were about twice as far off as predicting no change. Against internal photoemission, the conduction edges of insulators other than silica lay 0.5 eV too low on silicon, on average, and 0.5 eV too high on germanium. Barriers for holes were 0.7 eV too high on average, and Al₂O₃'s and HfO₂'s on silicon 0.9 to 2.3 eV too high. Nine of the alloy channels weren't compared, SiGe among them. The channel's gap, which the barrier for electrons subtracts, is unchecked, as are the density, the permittivity and the bonds.", "properties": {}}, "caveats": ["The potential feels no long-range field, and it sets where the ions near the interface end up, and so the interface's dipole. Melting eight pairs again in r²SCAN moved their mean barriers by up to 0.7 eV, and the standard errors leave that out.", "A stack has a gap if r²SCAN gives it over 0.3 eV at its one k-point. The others are averaged in, and the mean is unsound if they are the majority.", "By our own rule, a cell is partly crystallised if its cations' strongest Bragg peak is over half a perfect crystal's. Glassy ones have 0.15 to 0.4 of it, and some lie between.", "The hybrid's gaps of these glasses can miss those of real films by about 2 eV either way. Silica's is 9.9 eV against a measured 8.9 (Afanas'ev and Stesmans, 2000)."], "against_photoemission": "This very pair wasn't compared. In the check's Si₀.₅₇Hf₀.₄₃O₁.₂₆N₀.₄₉ on Si, the insulator's conduction edge over the channel's valence edge is 0.38 eV above one group's measured value, and the barrier for holes is 0.60 eV above one group's measured value. Nitrogen moves the valence edge, and this design may miss by another amount.", "this_stack": {"electron_barrier_ev": 0.99, "hole_barrier_ev": 3.751, "r2scan_gap_at_one_k_point_ev": 0.982}, "mean_of_all_stacks": {"electron_barrier_ev": 1.445, "hole_barrier_ev": 3.295, "percent_with_a_gap": 50.0}, "partly_crystallised": false, "strongest_bragg_peak_of_the_cations": 0.229, "mean_atom_of_the_channel_faces": {"bonds_to_insulator_anions": 2.0, "bonds_to_insulator_cations": 0.25, "bonds_along_the_face": 0.0, "share_with_under_four_bonds": 0.0}, "largest_force_left_ev_angstrom": 0.098, "quench_ps": 13.8, "structure_from_learned_potential": {"lattice_angstrom": [[10.88, 0.0, 0.0], [0.0, 10.88, 0.0], [0.0, 0.0, 30.87]], "sites_fractional": [["Si", 0.0529, 0.0468, 0.4509], ["Si", 0.2487, 0.247, 0.4423], ["Si", 0.9861, 0.5342, 0.4422], ["Si", 0.1824, 0.7176, 0.4479], ["Si", 0.4999, 0.028, 0.4308], ["Si", 0.7181, 0.2149, 0.4437], ["Si", 0.4445, 0.4662, 0.4418], ["Si", 0.7497, 0.7615, 0.4478], ["Si", 0.1115, 0.3794, 0.4023], ["Si", 0.3626, 0.1371, 0.3894], ["Si", 0.1208, 0.8828, 0.4017], ["Si", 0.3413, 0.6154, 0.3994], ["Si", 0.618, 0.3777, 0.4023], ["Si", 0.8801, 0.1226, 0.4034], ["Si", 0.6187, 0.8725, 0.3989], ["Si", 0.8644, 0.6434, 0.3948], ["Si", 0.9953, 0.2505, 0.3555], ["Si", 0.2461, 0.9951, 0.352], ["Si", 0.0003, 0.7595, 0.3533], ["Si", 0.2365, 0.4908, 0.3521], ["Si", 0.5033, 0.2573, 0.3518], ["Si", 0.7532, 0.996, 0.3554], ["Si", 0.4894, 0.7417, 0.3562], ["Si", 0.7452, 0.5005, 0.3549], ["Si", 0.125, 0.125, 0.3084], ["Si", 0.375, 0.375, 0.3084], ["Si", 0.125, 0.625, 0.3084], ["Si", 0.375, 0.875, 0.3084], ["Si", 0.625, 0.125, 0.3084], ["Si", 0.875, 0.375, 0.3084], ["Si", 0.625, 0.625, 0.3084], ["Si", 0.875, 0.875, 0.3084], ["Si", 0.0, 0.0, 0.2643], ["Si", 0.25, 0.25, 0.2643], ["Si", 0.0, 0.5, 0.2643], ["Si", 0.25, 0.75, 0.2643], ["Si", 0.5, 0.0, 0.2643], ["Si", 0.75, 0.25, 0.2643], ["Si", 0.5, 0.5, 0.2643], ["Si", 0.75, 0.75, 0.2643], ["Si", 0.125, 0.375, 0.2203], ["Si", 0.375, 0.125, 0.2203], ["Si", 0.125, 0.875, 0.2203], ["Si", 0.375, 0.625, 0.2203], ["Si", 0.625, 0.375, 0.2203], ["Si", 0.875, 0.125, 0.2203], ["Si", 0.625, 0.875, 0.2203], ["Si", 0.875, 0.625, 0.2203], ["Si", 0.0, 0.25, 0.1762], ["Si", 0.25, 0.0, 0.1762], ["Si", 0.0, 0.75, 0.1762], ["Si", 0.25, 0.5, 0.1762], ["Si", 0.5, 0.25, 0.1762], ["Si", 0.75, 0.0, 0.1762], ["Si", 0.5, 0.75, 0.1762], ["Si", 0.75, 0.5, 0.1762], ["Si", 0.125, 0.125, 0.1322], ["Si", 0.375, 0.375, 0.1322], ["Si", 0.125, 0.625, 0.1322], ["Si", 0.375, 0.875, 0.1322], ["Si", 0.625, 0.125, 0.1322], ["Si", 0.875, 0.375, 0.1322], ["Si", 0.625, 0.625, 0.1322], ["Si", 0.875, 0.875, 0.1322], ["Si", 0.0074, 0.9979, 0.0874], ["Si", 0.2623, 0.2447, 0.0876], ["Si", 0.003, 0.5006, 0.0889], ["Si", 0.2479, 0.7548, 0.0881], ["Si", 0.5096, 0.9952, 0.0874], ["Si", 0.7574, 0.2444, 0.0904], ["Si", 0.5051, 0.4991, 0.0869], ["Si", 0.7495, 0.7504, 0.0869], ["Si", 0.1498, 0.3884, 0.0488], ["Si", 0.405, 0.1331, 0.0428], ["Si", 0.1373, 0.8865, 0.0399], ["Si", 0.3821, 0.6374, 0.0465], ["Si", 0.6454, 0.3738, 0.0463], ["Si", 0.8905, 0.1315, 0.0458], ["Si", 0.6334, 0.875, 0.0393], ["Si", 0.879, 0.6282, 0.0444], ["Si", 0.0113, 0.2803, 0.0084], ["Si", 0.2997, 0.9945, 0.9993], ["Si", 0.0281, 0.73, 0.0026], ["Si", 0.2552, 0.5285, 0.0003], ["Si", 0.5639, 0.2351, 0.9959], ["Si", 0.7605, 0.018, 0.0008], ["Si", 0.4792, 0.7698, 0.9963], ["Si", 0.7875, 0.4728, 0.0007], ["N", 0.7138, 0.2852, 0.7616], ["Si", 0.9872, 0.9994, 0.8597], ["O", 0.3815, 0.1389, 0.7266], ["Al", 0.638, 0.5632, 0.8432], ["Si", 0.9883, 0.3636, 0.936], ["O", 0.6072, 0.4875, 0.7264], ["O", 0.2106, 0.4725, 0.522], ["Al", 0.4616, 0.0609, 0.8362], ["Al", 0.3583, 0.4189, 0.5155], ["O", 0.0229, 0.9848, 0.5022], ["N", 0.0454, 0.4624, 0.7198], ["Al", 0.5219, 0.8929, 0.6518], ["Si", 0.872, 0.2565, 0.8516], ["O", 0.38, 0.8614, 0.7318], ["Al", 0.6927, 0.2664, 0.6281], ["O", 0.7327, 0.6504, 0.6333], ["O", 0.4862, 0.798, 0.5142], ["N", 0.0145, 0.6382, 0.6564], ["N", 0.362, 0.3394, 0.4634], ["N", 0.288, 0.9562, 0.5445], ["N", 0.0651, 0.6095, 0.5755], ["O", 0.173, 0.6866, 0.8932], ["Al", 0.6136, 0.2891, 0.8079], ["Al", 0.8746, 0.6806, 0.7537], ["Al", 0.74, 0.8857, 0.7507], ["N", 0.3409, 0.2751, 0.6484], ["O", 0.1578, 0.5079, 0.7921], ["Al", 0.2786, 0.5512, 0.7543], ["Si", 0.4829, 0.7561, 0.7368], ["Al", 0.1765, 0.2592, 0.6307], ["N", 0.9679, 0.2337, 0.7289], ["Si", 0.0874, 0.6333, 0.9325], ["O", 0.278, 0.8935, 0.8858], ["N", 0.2818, 0.2878, 0.8928], ["N", 0.7072, 0.7234, 0.8446], ["Al", 0.4089, 0.2057, 0.9218], ["N", 0.0568, 0.646, 0.4742], ["N", 0.0872, 0.4779, 0.915], ["O", 0.147, 0.1155, 0.6702], ["Si", 0.698, 0.752, 0.6692], ["N", 0.769, 0.0211, 0.7204], ["N", 0.0112, 0.3368, 0.6398], ["N", 0.9534, 0.3617, 0.8191], ["N", 0.3919, 0.8832, 0.9696], ["O", 0.5206, 0.6636, 0.9595], ["Si", 0.8584, 0.8359, 0.9302], ["O", 0.6588, 0.215, 0.571], ["N", 0.1602, 0.8737, 0.622], ["Al", 0.5079, 0.4849, 0.947], ["O", 0.9577, 0.9574, 0.6511], ["Al", 0.9708, 0.6587, 0.5306], ["Si", 0.9579, 0.3578, 0.6929], ["O", 0.3279, 0.9817, 0.808], ["N", 0.4574, 0.0646, 0.8941], ["Al", 0.1568, 0.0616, 0.5317], ["Si", 0.7396, 0.4263, 0.7393], ["N", 0.3314, 0.4841, 0.9536], ["Al", 0.7266, 0.3828, 0.9051], ["Si", 0.3504, 0.2504, 0.7636], ["N", 0.1635, 0.1441, 0.4757], ["Si", 0.9459, 0.2165, 0.6073], ["N", 0.4289, 0.6309, 0.7625], ["O", 0.8764, 0.4773, 0.4745], ["O", 0.5964, 0.806, 0.7719], ["Si", 0.4424, 0.1735, 0.6692], ["Al", 0.3066, 0.9869, 0.7487], ["N", 0.5545, 0.7616, 0.6885], ["O", 0.7258, 0.7717, 0.9334], ["O", 0.711, 0.2653, 0.8533], ["N", 0.0838, 0.9267, 0.8234], ["O", 0.4109, 0.9821, 0.4695], ["O", 0.8366, 0.843, 0.4819], ["Al", 0.8096, 0.1718, 0.7365], ["Si", 0.3679, 0.4049, 0.6155], ["O", 0.7753, 0.4903, 0.8602], ["O", 0.0319, 0.7184, 0.7415], ["O", 0.8904, 0.263, 0.5616], ["Al", 0.0655, 0.372, 0.7719], ["O", 0.1943, 0.2352, 0.7639], ["N", 0.4509, 0.5455, 0.4909], ["Al", 0.1653, 0.1655, 0.9217], ["N", 0.8263, 0.1705, 0.64], ["Si", 0.8832, 0.5028, 0.8221], ["Si", 0.7833, 0.1681, 0.541], ["Al", 0.2882, 0.8395, 0.587], ["O", 0.5723, 0.6298, 0.5677], ["N", 0.9172, 0.3964, 0.9857], ["N", 0.0789, 0.2535, 0.9593], ["Al", 0.0429, 0.7526, 0.612], ["Al", 0.5902, 0.3575, 0.5567], ["Si", 0.0826, 0.6127, 0.7038], ["O", 0.6953, 0.8923, 0.6448], ["N", 0.0868, 0.1292, 0.5931], ["N", 0.961, 0.6377, 0.8354], ["N", 0.5272, 0.3071, 0.9473], ["Al", 0.0344, 0.8702, 0.7699], ["N", 0.6774, 0.6517, 0.4804], ["N", 0.4303, 0.3712, 0.5665], ["O", 0.6785, 0.4277, 0.6032], ["Si", 0.8921, 0.9192, 0.524], ["Si", 0.2059, 0.5519, 0.5651], ["Al", 0.3872, 0.3838, 0.8367], ["Si", 0.7136, 0.5722, 0.5892], ["Si", 0.5875, 0.8198, 0.829], ["Si", 0.4403, 0.6518, 0.5994], ["O", 0.0727, 0.0624, 0.8951], ["Al", 0.1331, 0.606, 0.8391], ["O", 0.8128, 0.4046, 0.6928], ["O", 0.6049, 0.1183, 0.4511], ["N", 0.3692, 0.402, 0.7576], ["O", 0.6607, 0.1223, 0.9841], ["O", 0.5912, 0.9684, 0.8255], ["N", 0.8666, 0.8313, 0.7862], ["Si", 0.539, 0.6598, 0.5072], ["N", 0.3083, 0.6685, 0.5726], ["N", 0.3041, 0.5163, 0.8622], ["Si", 0.4996, 0.4937, 0.7625], ["N", 0.8109, 0.5346, 0.7728], ["O", 0.1399, 0.9829, 0.7421], ["O", 0.9075, 0.1149, 0.8379], ["O", 0.7881, 0.755, 0.7114], ["N", 0.5465, 0.4486, 0.8139], ["Si", 0.2486, 0.4379, 0.9082], ["O", 0.2451, 0.7432, 0.8218], ["N", 0.1437, 0.6317, 0.9846], ["N", 0.9734, 0.7376, 0.9485], ["O", 0.5737, 0.5352, 0.8957], ["N", 0.8091, 0.0217, 0.5483], ["N", 0.8177, 0.5853, 0.5496], ["O", 0.7729, 0.2234, 0.4924], ["Si", 0.0908, 0.0077, 0.6337], ["O", 0.7038, 0.4763, 0.9554], ["O", 0.9536, 0.8106, 0.556], ["Si", 0.8617, 0.7677, 0.8385], ["Al", 0.0569, 0.5023, 0.6231], ["O", 0.4444, 0.803, 0.6125], ["Al", 0.8088, 0.0134, 0.6615], ["N", 0.2847, 0.0795, 0.9511], ["N", 0.8782, 0.3047, 0.9042], ["O", 0.2646, 0.7852, 0.4843], ["O", 0.4409, 0.5351, 0.6328], ["Si", 0.7596, 0.5264, 0.5022], ["Al", 0.601, 0.7038, 0.9092], ["Al", 0.1027, 0.1368, 0.7252], ["N", 0.893, 0.879, 0.8775], ["N", 0.2148, 0.4414, 0.6086], ["N", 0.444, 0.2194, 0.8099], ["N", 0.4868, 0.7565, 0.866], ["Al", 0.336, 0.6847, 0.8683], ["O", 0.8476, 0.9548, 0.9632], ["O", 0.4472, 0.0308, 0.6559], ["Si", 0.3622, 0.8831, 0.5035], ["Si", 0.3651, 0.9679, 0.9213], ["Si", 0.2279, 0.8911, 0.836], ["O", 0.5772, 0.2338, 0.6659], ["O", 0.2284, 0.6249, 0.7086], ["O", 0.6608, 0.4228, 0.513]]}, "structure_after_r2scan": {"lattice_angstrom": [[10.88, 0.0, 0.0], [0.0, 10.88, 0.0], [0.0, 0.0, 30.87]], "sites_fractional": [["Si", 0.0529, 0.0405, 0.4478], ["Si", 0.2496, 0.241, 0.4397], ["Si", 0.9963, 0.5385, 0.44], ["Si", 0.1961, 0.7208, 0.4426], ["Si", 0.5041, 0.0256, 0.4306], ["Si", 0.7247, 0.2137, 0.4394], ["Si", 0.4476, 0.4624, 0.4392], ["Si", 0.7459, 0.7533, 0.4455], ["Si", 0.1112, 0.3754, 0.4024], ["Si", 0.3642, 0.13, 0.3888], ["Si", 0.1216, 0.8811, 0.399], ["Si", 0.3459, 0.6121, 0.3972], ["Si", 0.6209, 0.3767, 0.4012], ["Si", 0.8836, 0.1194, 0.4009], ["Si", 0.6166, 0.8678, 0.3984], ["Si", 0.8631, 0.6372, 0.3939], ["Si", 0.9968, 0.2499, 0.3542], ["Si", 0.2456, 0.9939, 0.3504], ["Si", 0.9986, 0.7566, 0.3524], ["Si", 0.2355, 0.4887, 0.3516], ["Si", 0.5025, 0.2549, 0.3515], ["Si", 0.7519, 0.9934, 0.3548], ["Si", 0.489, 0.7399, 0.3549], ["Si", 0.7446, 0.498, 0.3533], ["Si", 0.125, 0.125, 0.3084], ["Si", 0.375, 0.375, 0.3084], ["Si", 0.125, 0.625, 0.3084], ["Si", 0.375, 0.875, 0.3084], ["Si", 0.625, 0.125, 0.3084], ["Si", 0.875, 0.375, 0.3084], ["Si", 0.625, 0.625, 0.3084], ["Si", 0.875, 0.875, 0.3084], ["Si", 0.0, 0.0, 0.2643], ["Si", 0.25, 0.25, 0.2643], ["Si", 0.0, 0.5, 0.2643], ["Si", 0.25, 0.75, 0.2643], ["Si", 0.5, 0.0, 0.2643], ["Si", 0.75, 0.25, 0.2643], ["Si", 0.5, 0.5, 0.2643], ["Si", 0.75, 0.75, 0.2643], ["Si", 0.125, 0.375, 0.2203], ["Si", 0.375, 0.125, 0.2203], ["Si", 0.125, 0.875, 0.2203], ["Si", 0.375, 0.625, 0.2203], ["Si", 0.625, 0.375, 0.2203], ["Si", 0.875, 0.125, 0.2203], ["Si", 0.625, 0.875, 0.2203], ["Si", 0.875, 0.625, 0.2203], ["Si", 0.0, 0.25, 0.1762], ["Si", 0.25, 0.0, 0.1762], ["Si", 0.0, 0.75, 0.1762], ["Si", 0.25, 0.5, 0.1762], ["Si", 0.5, 0.25, 0.1762], ["Si", 0.75, 0.0, 0.1762], ["Si", 0.5, 0.75, 0.1762], ["Si", 0.75, 0.5, 0.1762], ["Si", 0.125, 0.125, 0.1322], ["Si", 0.375, 0.375, 0.1322], ["Si", 0.125, 0.625, 0.1322], ["Si", 0.375, 0.875, 0.1322], ["Si", 0.625, 0.125, 0.1322], ["Si", 0.875, 0.375, 0.1322], ["Si", 0.625, 0.625, 0.1322], ["Si", 0.875, 0.875, 0.1322], ["Si", 0.0052, 0.9984, 0.0872], ["Si", 0.2606, 0.2455, 0.0873], ["Si", 0.0029, 0.4989, 0.0886], ["Si", 0.2464, 0.7546, 0.0877], ["Si", 0.5082, 0.9942, 0.0869], ["Si", 0.7563, 0.2447, 0.09], ["Si", 0.5029, 0.4999, 0.0868], ["Si", 0.7483, 0.7503, 0.0867], ["Si", 0.1433, 0.3821, 0.0464], ["Si", 0.3991, 0.1294, 0.0422], ["Si", 0.1315, 0.8838, 0.0389], ["Si", 0.3757, 0.6333, 0.045], ["Si", 0.6393, 0.372, 0.0459], ["Si", 0.8847, 0.1273, 0.0444], ["Si", 0.6284, 0.8705, 0.0379], ["Si", 0.8756, 0.6254, 0.0445], ["Si", 0.0035, 0.2742, 0.006], ["Si", 0.2922, 0.9908, 0.9987], ["Si", 0.0197, 0.7288, 0.0017], ["Si", 0.2432, 0.5269, 0.9993], ["Si", 0.5555, 0.2314, 0.9967], ["Si", 0.7512, 0.0166, 0.9994], ["Si", 0.4725, 0.7655, 0.9948], ["Si", 0.7831, 0.4717, 0.0014], ["N", 0.6934, 0.2784, 0.7558], ["Si", 0.9783, 0.9927, 0.8579], ["O", 0.3659, 0.1287, 0.7233], ["Al", 0.6076, 0.5624, 0.8407], ["Si", 0.9706, 0.3597, 0.934], ["O", 0.594, 0.485, 0.7233], ["O", 0.2052, 0.4564, 0.5166], ["Al", 0.4451, 0.0565, 0.8344], ["Al", 0.3554, 0.4105, 0.5111], ["O", 0.0233, 0.9743, 0.4988], ["N", 0.0313, 0.4526, 0.716], ["Al", 0.5065, 0.8793, 0.6489], ["Si", 0.8526, 0.2521, 0.8495], ["O", 0.3669, 0.8549, 0.7314], ["Al", 0.6795, 0.2497, 0.6233], ["O", 0.7107, 0.6308, 0.6356], ["O", 0.4868, 0.7924, 0.5159], ["N", 0.0015, 0.6225, 0.6502], ["N", 0.3664, 0.3334, 0.4591], ["N", 0.2839, 0.9463, 0.543], ["N", 0.0546, 0.5902, 0.5693], ["O", 0.1566, 0.6816, 0.8904], ["Al", 0.5982, 0.2829, 0.8037], ["Al", 0.8636, 0.6721, 0.7511], ["Al", 0.7284, 0.8758, 0.7481], ["N", 0.3274, 0.2593, 0.6435], ["O", 0.1465, 0.4971, 0.7882], ["Al", 0.2634, 0.5381, 0.7484], ["Si", 0.4672, 0.7472, 0.7353], ["Al", 0.1638, 0.2438, 0.6268], ["N", 0.9532, 0.2236, 0.7255], ["Si", 0.0734, 0.6305, 0.931], ["O", 0.2815, 0.8782, 0.8826], ["N", 0.2734, 0.285, 0.8909], ["N", 0.6991, 0.7166, 0.8426], ["Al", 0.3976, 0.2015, 0.9231], ["N", 0.0741, 0.6494, 0.4689], ["N", 0.0709, 0.4744, 0.9131], ["O", 0.1351, 0.1007, 0.6671], ["Si", 0.6816, 0.7405, 0.6683], ["N", 0.7559, 0.0112, 0.7175], ["N", 0.0001, 0.3224, 0.6368], ["N", 0.9372, 0.354, 0.8158], ["N", 0.3849, 0.8803, 0.9683], ["O", 0.5082, 0.6585, 0.9565], ["Si", 0.8474, 0.8344, 0.9287], ["O", 0.6529, 0.202, 0.565], ["N", 0.1435, 0.8577, 0.6165], ["Al", 0.4885, 0.4792, 0.9476], ["O", 0.9452, 0.9458, 0.6484], ["Al", 0.9658, 0.6389, 0.5229], ["Si", 0.9448, 0.3472, 0.6895], ["O", 0.3118, 0.9776, 0.806], ["N", 0.4425, 0.0643, 0.8921], ["Al", 0.1549, 0.0517, 0.5287], ["Si", 0.7248, 0.419, 0.7348], ["N", 0.3153, 0.4836, 0.9513], ["Al", 0.7157, 0.4075, 0.9045], ["Si", 0.3358, 0.2451, 0.7594], ["N", 0.1645, 0.1359, 0.4729], ["Si", 0.9347, 0.2011, 0.6046], ["N", 0.4114, 0.6208, 0.7589], ["O", 0.8957, 0.5112, 0.4833], ["O", 0.585, 0.7942, 0.7698], ["Si", 0.4275, 0.1591, 0.6656], ["Al", 0.2924, 0.9807, 0.7469], ["N", 0.5388, 0.7537, 0.6872], ["O", 0.7146, 0.7699, 0.9309], ["O", 0.6978, 0.2495, 0.8463], ["N", 0.0712, 0.9184, 0.8207], ["O", 0.4301, 0.9909, 0.4745], ["O", 0.8395, 0.8349, 0.4766], ["Al", 0.7925, 0.1649, 0.7322], ["Si", 0.356, 0.3878, 0.6106], ["O", 0.7525, 0.4865, 0.8531], ["O", 0.0181, 0.7114, 0.7361], ["O", 0.8831, 0.253, 0.5593], ["Al", 0.0498, 0.3632, 0.7687], ["O", 0.1799, 0.2279, 0.7599], ["N", 0.4494, 0.5394, 0.4889], ["Al", 0.1551, 0.159, 0.9197], ["N", 0.8131, 0.1558, 0.6362], ["Si", 0.8665, 0.4953, 0.8176], ["Si", 0.7811, 0.1575, 0.5363], ["Al", 0.2759, 0.8244, 0.5835], ["O", 0.5596, 0.6155, 0.567], ["N", 0.9075, 0.3895, 0.9847], ["N", 0.0623, 0.247, 0.9548], ["Al", 0.0285, 0.7346, 0.6048], ["Al", 0.5848, 0.3452, 0.5514], ["Si", 0.0671, 0.6021, 0.6984], ["O", 0.6813, 0.8782, 0.642], ["N", 0.0756, 0.1154, 0.5902], ["N", 0.9488, 0.6283, 0.8311], ["N", 0.5107, 0.3053, 0.9494], ["Al", 0.0227, 0.8607, 0.767], ["N", 0.675, 0.6476, 0.4805], ["N", 0.4238, 0.3572, 0.5621], ["O", 0.6643, 0.411, 0.6009], ["Si", 0.8923, 0.9077, 0.5196], ["Si", 0.1958, 0.535, 0.5598], ["Al", 0.3688, 0.3697, 0.8394], ["Si", 0.6985, 0.5579, 0.5903], ["Si", 0.5765, 0.8068, 0.8266], ["Si", 0.4255, 0.6361, 0.5969], ["O", 0.0741, 0.0505, 0.8914], ["Al", 0.1213, 0.5926, 0.8364], ["O", 0.7992, 0.3926, 0.6886], ["O", 0.6104, 0.1198, 0.4467], ["N", 0.3579, 0.3916, 0.7464], ["O", 0.6519, 0.1206, 0.9819], ["O", 0.5676, 0.9544, 0.8247], ["N", 0.8559, 0.8227, 0.7835], ["Si", 0.5345, 0.6542, 0.5065], ["N", 0.2966, 0.6532, 0.5684], ["N", 0.2848, 0.5098, 0.86], ["Si", 0.4824, 0.4837, 0.7585], ["N", 0.8009, 0.525, 0.7673], ["O", 0.1263, 0.9738, 0.7394], ["O", 0.8989, 0.1106, 0.8386], ["O", 0.7748, 0.7468, 0.7093], ["N", 0.5245, 0.4402, 0.8108], ["Si", 0.2314, 0.4347, 0.9071], ["O", 0.2321, 0.7373, 0.819], ["N", 0.1326, 0.6296, 0.9824], ["N", 0.9616, 0.7364, 0.9474], ["O", 0.5694, 0.5136, 0.896], ["N", 0.8085, 0.0111, 0.5434], ["N", 0.8043, 0.5797, 0.5532], ["O", 0.7811, 0.2175, 0.4883], ["Si", 0.0781, 0.992, 0.6302], ["O", 0.7041, 0.4875, 0.9556], ["O", 0.9499, 0.7942, 0.5502], ["Si", 0.8526, 0.7605, 0.8364], ["Al", 0.0454, 0.4859, 0.6176], ["O", 0.4292, 0.7864, 0.6107], ["Al", 0.7962, 0.9997, 0.6588], ["N", 0.2742, 0.0749, 0.95], ["N", 0.8566, 0.3124, 0.9009], ["O", 0.2835, 0.7915, 0.4765], ["O", 0.4247, 0.5182, 0.6295], ["Si", 0.7555, 0.5267, 0.5048], ["Al", 0.596, 0.6918, 0.908], ["Al", 0.0885, 0.127, 0.7217], ["N", 0.884, 0.8725, 0.8754], ["N", 0.2029, 0.4232, 0.6027], ["N", 0.4254, 0.2139, 0.8063], ["N", 0.4819, 0.7197, 0.8601], ["Al", 0.3186, 0.6795, 0.8665], ["O", 0.835, 0.9559, 0.9599], ["O", 0.4301, 0.0161, 0.6527], ["Si", 0.3698, 0.8843, 0.5029], ["Si", 0.3561, 0.9644, 0.9203], ["Si", 0.2155, 0.8835, 0.834], ["O", 0.5632, 0.2164, 0.6607], ["O", 0.2129, 0.6145, 0.7032], ["O", 0.6641, 0.4128, 0.5095]]}, "definitions": "The barrier for holes is the channel's valence edge less the insulator's, and that for electrons is the insulator's conduction edge less the channel's. By our own rule, the glass's valence edge passes over one filled level for every 20 anions, which in oxides usually puts it 0.2 to 0.7 eV under the highest, and with nitrogen can put it further. Its conduction edge passes over up to as many empty levels that are spread over fewer than ten atoms.", "run_times": ["r²SCAN and HSE06 on the channel's crystal in our DFT code (8 atoms): 26 s on 16 vCPUs (Intel Xeon).", "melt, quench and vibrations of the glass with PET-MAD, 6 runs (125 atoms): 3,149 to 3,242 s each on 4 vCPUs (AMD EPYC).", "r²SCAN relaxation of the glass in our DFT code, 6 runs (125 atoms): 119 to 479 s each on 16 vCPUs (AMD EPYC).", "levels of the glass in our DFT code, once with HSE06 and twice with dielectric-dependent PBE0, 6 runs (125 atoms): 176 to 347 s each on 16 vCPUs (AMD EPYC, Intel Xeon).", "melt and quench of the insulator on the channel with PET-MAD, 10 runs (245 atoms): 767 to 2,510 s each on 16 vCPUs (AMD EPYC, Intel Xeon).", "r²SCAN relaxation of the stack in our DFT code, 10 runs (245 atoms): 85 to 285 s each on 16 vCPUs (AMD EPYC, Intel Xeon)."]}